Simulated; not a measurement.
{"series": "Capture at the levels of In_Hf–Si_Hf in monoclinic HfO₂", "what_changes": "the charge", "about": "These values are gathered from the members' own records, and the series may have further members that aren't given here. A pair of members is compared in the methods that have both. The methods disagree on it if two put it in opposite orders, each by more than any stated margin, and it's otherwise too close to tell if one is within that margin. Signs are counted likewise. A percentage is null where the mean size is within the margin. Agreement between methods doesn't show that they're right.", "quantities": [{"quantity": "the level above the valence band, in eV", "methods_and_checks": ["DFT, in supercells of 120 to 224 sites, with the screened hybrid HSE06, r²SCAN with 1/ε∞ of exact exchange (DD-r²SCAN), the middle-range hybrid HISS and plain r²SCAN. Each has its own band edges and its own curves, along the line between the two charges' minima. A small v is a vacancy. HSE06's levels passed their lab check, missing 55 measured ones, mostly in Si, Ge and GaN, by 0.13 eV on average (10% of the gap), while HISS's and r²SCAN's failed it. HSE06's differences within a host missed by 0.14 eV, nearly their own mean size, its only three in oxides were about 0.4 eV too shallow, and no gate oxide or silicon nitride was checked."], "members": [{"member": "(+2/+1)", "note": "Its own record has further notes. The search for starts, in HSE06 or r²SCAN, met a state well under its own lowest In_Hf–Si_Hf(+2), at this charge or another, in which the host had rearranged further or another defect had formed. That state wasn't taken as a start. The search for starts, in HSE06 or r²SCAN, met a state well under its own lowest In_Hf–Si_Hf(+1), at this charge or another, in which the host had rearranged further or another defect had formed. That state wasn't taken as a start.", "HSE06": 0.23, "DD-r²SCAN": 0.71, "HISS": 0.72}, {"member": "(+1/0)", "note": "Its own record has further notes. The search for starts, in HSE06 or r²SCAN, met a state well under its own lowest In_Hf–Si_Hf(+1), at this charge or another, in which the host had rearranged further or another defect had formed. That state wasn't taken as a start. The search for starts, in HSE06 or r²SCAN, met a state well under its own lowest In_Hf–Si_Hf(0), at this charge or another, in which the host had rearranged further or another defect had formed. That state wasn't taken as a start.", "HSE06": 0.45, "DD-r²SCAN": 0.92, "HISS": 0.94}, {"member": "(0/-1)", "note": "Its own record has further notes. The search for starts, in HSE06 or r²SCAN, met a state well under its own lowest In_Hf–Si_Hf(0), at this charge or another, in which the host had rearranged further or another defect had formed. That state wasn't taken as a start.", "HSE06": 1.18, "DD-r²SCAN": 1.63, "HISS": 1.65}, {"member": "(-1/-2)", "note": "Its own record has further notes.", "HSE06": 4.93, "DD-r²SCAN": 5.34, "HISS": 5.58, "r²SCAN": 4.09}, {"member": "(-2/-3)", "note": "Its own record has further notes.", "HSE06": 5.28, "DD-r²SCAN": 5.95, "HISS": 6.14, "r²SCAN": 4.58}]}, {"quantity": "the mean of the two charges' relaxation energies, in eV", "methods_and_checks": ["DFT, in supercells of 120 to 224 sites, with the screened hybrid HSE06, r²SCAN with 1/ε∞ of exact exchange (DD-r²SCAN), the middle-range hybrid HISS and plain r²SCAN. Each has its own band edges and its own curves, along the line between the two charges' minima. A small v is a vacancy. These missed their lab check: 20 in HSE06, mostly in GaN, were too large by 0.17 eV on average (53% of their mean), as an offset and not a factor, though changes within a host were good to 28%."], "members": [{"member": "(+2/+1)", "note": "Its own record has further notes. HSE06's and DD-r²SCAN's rest on an extended curve.", "HSE06": 0.96, "DD-r²SCAN": 1.07, "HISS": 1.18}, {"member": "(+1/0)", "note": "Its own record has further notes. HSE06's, DD-r²SCAN's and HISS's rest on an extended curve.", "HSE06": 1.28, "HISS": 1.45}, {"member": "(0/-1)", "note": "Its own record has further notes. HSE06's, DD-r²SCAN's, HISS's and r²SCAN's rest on an extended curve.", "DD-r²SCAN": 1.73, "HISS": 1.87}, {"member": "(-1/-2)", "note": "Its own record has further notes. HSE06's, DD-r²SCAN's, HISS's and r²SCAN's rest on an extended curve.", "HSE06": 2.19, "DD-r²SCAN": 2.27, "HISS": 2.38, "r²SCAN": 1.98}, {"member": "(-2/-3)", "note": "Its own record has further notes.", "HSE06": 1.07, "DD-r²SCAN": 1.12, "HISS": 1.21, "r²SCAN": 0.9}]}, {"quantity": "the classical barrier to capturing an electron, in eV, where the level is in the gap and the curves give one under 2.5", "methods_and_checks": ["DFT, in supercells of 120 to 224 sites, with the screened hybrid HSE06, r²SCAN with 1/ε∞ of exact exchange (DD-r²SCAN), the middle-range hybrid HISS and plain r²SCAN. Each has its own band edges and its own curves, along the line between the two charges' minima. A small v is a vacancy. These missed their lab check: half of 16 in HSE06 were 0.12 to 2.3 eV where the measured activation energy is under 0.09, so a high one doesn't show that the real capture is slow."], "members": [{"member": "(+2/+1)", "note": "Its own record has further notes. HSE06's is over 2.5."}, {"member": "(+1/0)", "note": "Its own record has further notes. HSE06's rests on an extended curve."}, {"member": "(0/-1)", "note": "Its own record has further notes."}, {"member": "(-1/-2)", "note": "Its own record has further notes. HSE06's, DD-r²SCAN's, HISS's and r²SCAN's rest on an extended curve."}, {"member": "(-2/-3)", "note": "Its own record has further notes.", "HSE06": 0.09, "DD-r²SCAN": 0.05}]}, {"quantity": "the classical barrier to capturing a hole, in eV, where the level is in the gap and the curves give one under 2.5", "methods_and_checks": ["DFT, in supercells of 120 to 224 sites, with the screened hybrid HSE06, r²SCAN with 1/ε∞ of exact exchange (DD-r²SCAN), the middle-range hybrid HISS and plain r²SCAN. Each has its own band edges and its own curves, along the line between the two charges' minima. A small v is a vacancy. These missed their lab check: half of 16 in HSE06 were 0.12 to 2.3 eV where the measured activation energy is under 0.09, so a high one doesn't show that the real capture is slow."], "members": [{"member": "(+2/+1)", "note": "Its own record has further notes. DD-r²SCAN's rests on an extended curve.", "DD-r²SCAN": 0.02, "HISS": 0.04}, {"member": "(+1/0)", "note": "Its own record has further notes. HSE06's, DD-r²SCAN's and HISS's rest on an extended curve.", "DD-r²SCAN": 0.02, "HISS": 0.04}, {"member": "(0/-1)", "note": "Its own record has further notes. HSE06's, DD-r²SCAN's, HISS's and r²SCAN's rest on an extended curve.", "HSE06": 0.03, "DD-r²SCAN": 0.01, "HISS": 0.0}, {"member": "(-1/-2)", "note": "Its own record has further notes. HSE06's is not found, as the level stops moving."}, {"member": "(-2/-3)", "note": "Its own record has further notes. HSE06's is over 2.5."}]}]}